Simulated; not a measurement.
{"formula": "VFeNiGa", "space_group": "F-43m", "property": "optical response and colour of a metal", "method": {"name": "r²SCAN", "program": "dft", "known_error": "In our tests on 21 metals, its reflectance near 633 nm missed the measured one by 4 percentage points in the median, but by 19 to 28 in copper, TiN and AuAl₂, and in an earlier test by 38 in VN."}, "notes": ["The spectrum is that of independent particles, without local fields or spin–orbit coupling. The free electrons' damping isn't calculated, but taken as 0.1 eV. The transitions between bands are smeared by 0.1 eV, and their lifetimes, which would smooth peaks and dips, are left out.", "A reflectance is a flat surface's at normal incidence, and the colour is that of its mirror reflection in daylight. They and ε are means over polarisations. The film is free-standing and has that mean ε, and the sunlight is AM1.5G. The sphere is far smaller than the wavelength, and a value for a range is a mean over photon energy.", "These are the figures of the magnetic order that is given, and can change much with that order. The plasma energy and colour can be far off if the moments are false. Its magnetic order, with its orbitals, has less symmetry than the structure, and so adds to any difference between polarisations. Domains, or warmth, would average that part out.", "The lowest plasmon is taken as the first energy at which ε₁ rises through zero with an ε₂ under 2, or under 5 if that zero is sharp. The strongest peak of energy loss can lie far higher. Over 8 eV ε₁ often grazes zero, so the plasmon can be many eV wide, and another zero could have counted. Its energy hasn't been tested against measurement.", "The remaining notes are on the crystal's structure and ground state.", "r²SCAN puts the magnetic metals Cr, Fe and Co too low in energy beside many of their compounds, so one that has been made can seem unstable, most of all where that element is among its competing phases.", "r²SCAN can give a metal moments that are too large, or that the real one lacks, and can choose the wrong order."], "caution": "The crystal's structure or ground state is in some doubt; see the notes after the results.", "structure": {"cell": {"a": 5.771}, "sites": [["V", "4a", 0, 0, 0], ["Fe", "4c", 0.25, 0.25, 0.25], ["Ni", "4d", 0.75, 0.75, 0.75], ["Ga", "4b", 0.5, 0.5, 0.5]], "relaxed_in": "r²SCAN", "starting_structure": "a calculated one from the Open Quantum Materials Database"}, "values": {"unscreened_plasma_energy_of_free_electrons_eV": 3.21, "least_unscreened_plasma_energy_over_polarisations_eV": 3.13, "lowest_plasmon_eV": 16.5, "interband_onset_eV": null, "reflectance_percent": {"450 nm": 59, "550 nm": 56, "633 nm": 56, "650 nm": 56}, "permittivity_at_633_nm": {"ε1": 7.0, "ε2": 29}, "interband_ε2": {"0.5 eV": 42, "0.75 eV": 39, "1 eV": 30, "1.25 eV": 25, "1.5 eV": 27, "2 eV": 28, "3 eV": 17, "5 eV": 7.6}, "colour_CIELAB": {"L*": 80, "a*": 0, "b*": -2, "C*": 2}, "sunlight_absorbed_by_an_opaque_piece_percent": 43, "daylight_through_a_10_nm_film_percent": 15, "absorption_of_a_small_sphere_in_water_um2_per_um3": {"400 to 700 nm": 11, "700 to 1350 nm": 3.9}, "mean_interband_ε2_from_800_to_2500_nm": 31}, "ground_state": {"method": "r²SCAN", "program": "dft", "energy_above_hull_meV_per_atom": 38, "magnetic_order": "antiferromagnetic"}, "notes_on_the_results": {"notes": ["The free electrons' plasma energy is 3.21 eV (3.4 along c, 3.1 along b and 3.1 along a). The mean ε₁ first rises through zero at 0.59 eV, but with an ε₂ of 39 that is too damped to count as a plasmon. The lowest zero that is sharp, or has little loss, is the plasmon at 16.50 eV.", "The mean ε₂ of the transitions between bands is already over 1 at 0.3 eV, the lowest energy that is looked at, so no onset is given. A clear window, in which it stays under 1 just above the plasmon, is looked for only where the plasmon lies under 5 eV.", "The absorption of a small sphere of it in water has no strong, clear peak between 0.5 and 5 eV, but rises to 69 μm² per μm³ by 5 eV. The sphere's plasmon needs ε₁ near −3.5 and a small ε₂.", "From 2.48 eV to 2.57 eV, ε₁ is negative for one polarisation and positive for another, and that is the widest of several such stretches. But to count as hyperbolic it has to be larger in size than ε₂ in both, and no such range is 0.05 eV wide. Within that stretch it comes nearest at 2.54 eV, where ε is −1.7 + 27i along a and 1.9 + 30i along c.", "The remaining notes are on the crystal's structure and ground state.", "In its magnetic order, a distortion strains the crystal by up to 0.9%, which is averaged out in the structure that is given."]}, "run_times": {"this_property": ["r²SCAN single point with independent-particle optics (8 atoms, 2,048 k-points, 124 bands, k·p interpolation between the k-points, spin-polarised): 2.4 min on 16 vCPUs (Intel Xeon)."]}}